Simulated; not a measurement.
{"formula": "CaBiVO5", "space_group": "P-1", "property": "spin–orbit splittings at the band edges", "method": {"name": "r²SCAN with spin–orbit coupling", "program": "dft", "known_error": "In our tests on 11 semiconductors with no atom heavier than tellurium, r²SCAN's split-off energies were typically 5% under the measured ones (in Carrier and Wei, arXiv:cond-mat/0403409), while its gaps are usually too narrow, and its spin splittings have had only one test against measurement (Sakano et al., arXiv:1205.3005)."}, "notes": ["The bands, and so the gap, were made self-consistent with spin–orbit coupling, with no atom moved.", "The crystal has an inversion, which with time reversal keeps every level twofold, so no band's spins are split.", "Coordinates of k are in the reciprocal axes of the conventional cell."], "caution": "The crystal's structure or ground state is in some doubt; see the notes after the results.", "values": {"r²SCAN_gap_without_the_coupling_eV": 3.14, "r²SCAN_gap_with_the_coupling_eV": 3.06, "valence_top_at": "near k = (0.33, 0, 0.17)", "conduction_bottom_at": "near k = (0.33, 0.25, 0)", "valence_spin_splitting_meV": 0, "valence_spin_splitting_coefficient_α_eV_Å": 0, "conduction_spin_splitting_meV": 0, "conduction_spin_splitting_coefficient_α_eV_Å": 0}, "structure": {"cell": {"a": 5.601, "b": 6.995, "c": 6.998, "alpha": 69.53, "beta": 66.89, "gamma": 84.25}, "sites": [["Ca", "2i", 0.115, 0.1258, 0.1862], ["Bi", "2i", 0.441, 0.2473, 0.4889], ["V", "2i", 0.2166, 0.6612, 0.123], ["O", "2i", 0.0422, 0.1852, 0.8036], ["O", "2i", 0.1641, 0.41, 0.2921], ["O", "2i", 0.2502, 0.68, 0.862], ["O", "2i", 0.2829, 0.0014, 0.4618], ["O", "2i", 0.479, 0.7626, 0.1175]], "relaxed_in": "r²SCAN", "starting_structure": "a calculated one from the Open Quantum Materials Database"}, "ground_state": {"method": "r²SCAN", "program": "dft", "energy_above_hull_meV_per_atom": 10, "magnetic_order": "none"}, "notes_on_the_results": {"notes": ["Without the coupling, neither edge is a threefold level that lies clear of the other bands, so no split-off energy is given.", "The remaining notes are on the crystal's structure and ground state.", "The crystal lies 10 meV per atom above another structure of this formula, a measured one (COD 2002619) in space group Pbca.", "Without spin–orbit coupling, a wide gap in r²SCAN of an oxide of Bi is typically within about 10% of the measured edge of absorption."]}, "run_times": {"this_property": ["r²SCAN+SOC single point with band energies (16 atoms, 48 k-points, with a search for the band edges over many further k-points): 17 s on 16 vCPUs (AMD EPYC)."]}}